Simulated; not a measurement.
{"formula": "Sr3Au3Zn8", "space_group": "C2/m", "property": "optical response and colour of a metal", "method": {"name": "r²SCAN", "program": "dft", "known_error": "In our tests on 21 metals, its reflectance near 633 nm missed the measured one by 4 percentage points in the median, but by 19 to 28 in copper, TiN and AuAl₂, and in an earlier test by 38 in VN."}, "notes": ["The spectrum is that of independent particles, without local fields or spin–orbit coupling. The free electrons' damping isn't calculated, but taken as 0.1 eV. The transitions between bands are smeared by 0.1 eV, and their lifetimes, which would smooth peaks and dips, are left out.", "A reflectance is a flat surface's at normal incidence, and the colour is that of its mirror reflection in daylight. They and ε are means over polarisations. The film is free-standing and has that mean ε, and the sunlight is AM1.5G. The sphere is far smaller than the wavelength, and a value for a range is a mean over photon energy.", "r²SCAN puts the filled d bands of Au too high, so any transitions from them begin too low, in a true metal by some tenths of an eV.", "The lowest plasmon is taken as the first energy at which ε₁ rises through zero with an ε₂ under 2, or under 5 if that zero is sharp. The strongest peak of energy loss can lie far higher. Over 8 eV ε₁ often grazes zero, so the plasmon can be many eV wide, and another zero could have counted. Its energy hasn't been tested against measurement."], "values": {"unscreened_plasma_energy_of_free_electrons_eV": 4.36, "least_unscreened_plasma_energy_over_polarisations_eV": 3.82, "polarisation_of_plasmon_and_onset": "in the direction in which the crystal conducts best", "lowest_plasmon_eV": 10.98, "interband_onset_eV": null, "reflectance_percent": {"450 nm": 62, "550 nm": 65, "633 nm": 70, "650 nm": 70}, "permittivity_at_633_nm": {"ε1": -14, "ε2": 16}, "interband_ε2": {"0.5 eV": 95, "0.75 eV": 63, "1 eV": 44, "1.25 eV": 32, "1.5 eV": 27, "2 eV": 15, "3 eV": 8.5, "5 eV": 5.1}, "plasmonic_quality_−ε1/ε2_at_633_nm": 0.87, "colour_CIELAB": {"L*": 85, "a*": 2, "b*": 3, "C*": 4}, "sunlight_absorbed_by_an_opaque_piece_percent": 30, "daylight_through_a_10_nm_film_percent": 29, "width_of_hyperbolic_range_eV": 0.0, "absorption_of_a_small_sphere_in_water_um2_per_um3": {"400 to 700 nm": 20, "700 to 1350 nm": 3.9}, "mean_interband_ε2_from_800_to_2500_nm": 49}, "structure": {"cell": {"a": 16.424, "b": 4.446, "c": 9.443, "beta": 125.09}, "sites": [["Sr", "2a", 0, 0, 0], ["Sr", "4i", 0.2978, 0, 0.2935], ["Au", "2c", 0, 0, 0.5], ["Au", "4i", 0.3448, 0, 0.9827], ["Zn", "4i", 0.1294, 0, 0.4159], ["Zn", "4i", 0.1291, 0, 0.8434], ["Zn", "4i", 0.3334, 0, 0.6808], ["Zn", "4i", 0.4949, 0, 0.6894]], "relaxed_in": "r²SCAN", "starting_structure": "a calculated one from the Alexandria database"}, "ground_state": {"method": "r²SCAN", "program": "dft", "energy_above_hull_meV_per_atom": 49, "magnetic_order": "none"}, "notes_on_the_results": {"notes": ["The free electrons' plasma energy is 4.36 eV (5.1 along b, 4.1 nearly perpendicular to the ab plane and 3.8 at 3° from a). The plasmon is given for light polarised in the direction in which the crystal conducts best. With the transitions between bands, the lowest plasmon lies at 10.98 eV, where that polarisation's ε₁ rises through zero and ε₂, with the free electrons' part, is 1.2.", "Up to 8 eV, the mean ε₂ of the transitions between bands has a local peak of 5.1 at 5.0 eV. For light polarised in the direction in which the crystal conducts best, the ε₂ of the transitions between bands is already over 1 at 0.3 eV, the lowest energy that is looked at, so no onset is given. A clear window, in which it stays under 1 just above the plasmon, is looked for only where the plasmon lies under 5 eV.", "At 633 nm, by axis, ε is −18 + 16i at 24° from c, −14 + 17i along b and −9.0 + 14i at 11° from a. Depending on the polarisation, the reflectance runs from 64 to 75%, a contrast of 11 points.", "Between 0.5 and 5 eV, a small sphere of it in water absorbs with its most prominent peak at 4.07 eV, where its cross-section for each volume is 103 μm² per μm³ and ε is −2.7 + 3.4i for the polarisation that absorbs most. The sphere's plasmon needs ε₁ near −3.5 and a small ε₂."]}, "run_times": {"this_property": ["r²SCAN single point with independent-particle optics (14 atoms, 240 k-points, 190 bands, k·p interpolation between the k-points): 1.7 min on 16 vCPUs (Intel Xeon)."]}}